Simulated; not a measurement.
{"formula": "Pd2GaTe3", "space_group": "P-3m1", "property": "electric field gradients and quadrupole couplings", "method": {"name": "r²SCAN+rVV10", "program": "our DFT code", "known_error": "In our tests on 74 crystals, 83 quadrupole couplings of various elements lay typically 10% from the measured ones, and within 25% four times in five, though small ones can be far off."}, "notes": ["The gradients are for atoms at rest. Vzz is the tensor's principal value of largest size. A coupling is the size of eQVzz/h, for the isotope's tabulated quadrupole moment Q (Stone, IAEA, INDC(NDS)-0833, 2021). A site's number counts its element's sites in the structure's order.", "Spin–orbit coupling is left out, which can move the gradients at and beside Te. In our tests it moved some heavy elements' by next to nothing, and Bi's in Bi₂Se₃ by over half."], "caution": "Some of these results are doubtful; see the notes after them.", "values": {"sites": {"Pd1": {"Vzz_1e21_V_per_m2": 1.99, "asymmetry": 0.0, "isotope": "105Pd", "quadrupole_coupling_size_MHz": 31.7, "highest_NQR_line_MHz": 9.51}, "Pd2": {"Vzz_1e21_V_per_m2": 6.08, "asymmetry": 0.11, "isotope": "105Pd", "quadrupole_coupling_size_MHz": 97.0, "highest_NQR_line_MHz": 29.0}, "Ga": {"Vzz_1e21_V_per_m2": 0.02}, "Te": {"Vzz_1e21_V_per_m2": -5.15, "asymmetry": 0.18}}}, "structure": {"cell": {"a": 7.942, "c": 5.177}, "sites": [["Pd", "1a", 0, 0, 0], ["Pd", "3e", 0.5, 0, 0], ["Ga", "2d", "1/3", "2/3", 0.2692], ["Te", "6i", 0.1713, 0.8287, 0.7364]], "relaxed_in": "r²SCAN+rVV10", "starting_structure": "a calculated one from the Alexandria database"}, "ground_state": {"method": "r²SCAN+rVV10", "program": "our DFT code", "energy_above_hull_meV_per_atom": 92, "magnetic_order": "none"}, "notes_on_the_results": {"notes": ["At Ga, a coarser mesh of k-points changes the gradient by 115%.", "By Löwdin's projections, Ga's p orbital along the axis of Vzz holds 0.55 electrons, and the two across it 0.53 each on average. These counts move charge from anions to cations, so they compare only between sites with like neighbours, and to about 0.03 electron. In our tests an imbalance of under 0.2 electron followed the gradient poorly.", "The gradient at Pd1 and Pd2 is what is left of large parts that cancel. In our repeats of gradients over 0.3 × 10²¹ V/m² that passed our other checks, our DFT code's and VASP's sizes differed by over a quarter at 3 of 36 sites of Pd and 12 of 55 of Pt.", "At Pd1, Pd2 and Te, a coarser mesh of k-points may change the gradient by up to a quarter, or by 0.04 × 10²¹ V/m² where it is small.", "At Ga the asymmetry comes out as 0.00, with Vzz along c, and 69Ga's coupling and highest NQR line as 0.087 and 0.043 MHz. Only Vzz is given as a value, and it shows only that the gradient is near zero, since in a metal so small a one may be mostly the k-mesh's noise."]}, "run_times": {"this_property": ["Our DFT code, r²SCAN+rVV10 single point with electric field gradients, 2 runs (12 atoms): 18 s (480 k-points) and 28 s (768 k-points) on 16 vCPUs (Intel Xeon).", "Our DFT code, r²SCAN+rVV10 single point (12 atoms, 480 k-points): 15 s on 16 vCPUs (AMD EPYC).", "Together these used 16 vCPU-minutes."]}}